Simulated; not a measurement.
{"formula": "Na4CuO3", "space_group": "Cc", "property": "a calculation that gave no result", "of": {"calculation": "magnetocrystalline anisotropy", "settings": {"functional": "r2SCAN", "self-consistent": false}}, "method": {"name": "magnetocrystalline anisotropy, for the crystal as relaxed in r²SCAN+U (U = 3 eV on Cu)", "program": "dft"}, "notes": ["The remaining notes are on the crystal's structure and ground state.", "In our tests on ten oxides and oxychlorides of divalent Cu, the gap in r²SCAN with a U missed measured ones by 0.4 eV on average, and was from 1.0 too narrow to 0.4 too wide.", "r²SCAN+U can choose the wrong magnetic order, or give one to a crystal that really has none."], "caution": "The crystal's structure or ground state is in some doubt; see the notes after the results.", "structure": {"cell": {"a": 11.065, "b": 5.687, "c": 8.028, "beta": 114.05}, "sites": [["Na", "4a", 0, 0.1555, 0], ["Na", "4a", 0.0978, 0.2831, 0.7209], ["Na", "4a", 0.1747, 0.1682, 0.404], ["Na", "4a", 0.4032, 0.1508, 0.8115], ["Cu", "4a", 0.2695, 0.3569, 0.1218], ["O", "4a", 0.1025, 0.4924, 0.98], ["O", "4a", 0.2203, 0.0517, 0.1627], ["O", "4a", 0.4355, 0.4942, 0.2089]], "relaxed_in": "r²SCAN+U (U = 3 eV on Cu)", "starting_structure": "a calculated one from the Materials Project"}, "ground_state": {"method": "r²SCAN+U", "program": "dft", "energy_above_hull_meV_per_atom": 28, "magnetic_order": "ferromagnetic", "kind_of_order_is_decided_in_this_method": false}, "notes_on_the_results": {"notes": ["The anisotropy is not settled, since second variation comes out unstable, and self-consistent runs alone aren't made for an order of so low a symmetry. The finest k-mesh has 48 points, with a smearing of 0.05 eV. An unstable response may be the method's fault, or the calculated collinear order may be no minimum.", "The remaining notes are on the crystal's structure and ground state.", "The magnetic order is undecided, since the lowest states are too close to rank with confidence.", "The gap depends on the order: in r²SCAN+U and on the same k-points, another state, with opposed spins and no net moment, has a gap that is 0.06 eV wider."]}, "run_times": {"this_calculation": ["r²SCAN single point with force-theorem magnetic anisotropy, stopped by an error, 3 runs (16 atoms, 48 k-points, spin-polarised): 41 s to 1.9 min each on 16 vCPUs (Intel Xeon), summing to 3.8 min.", "r²SCAN single point (16 atoms, 48 k-points, spin-polarised): 69 s on 4 vCPUs (Intel Xeon).", "pymatgen, Ewald sums of magnetic dipoles: 2 s on 4 vCPUs (AMD EPYC).", "Together these used 65 vCPU-minutes."]}}